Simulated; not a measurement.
{"formula": "CsRbMnF5", "space_group": "Pmmm", "property": "electric field gradients and quadrupole couplings", "method": {"name": "r²SCAN+U (U = 1.7 eV on Mn)", "program": "dft", "known_error": "In our tests on 74 crystals, none a known magnet or with a U, 83 quadrupole couplings lay typically 10% from the measured ones, but small ones can be far off, and in four salts with nearly degenerate d orbitals Fe's Mössbauer splittings were mostly 1.6 to 3 times too large."}, "notes": ["The gradients are for atoms at rest. Vzz is the tensor's principal value of largest size. A coupling is the size of eQVzz/h, for the isotope's tabulated quadrupole moment Q (Stone, IAEA, INDC(NDS)-0833, 2021). A site's number counts its element's sites in the structure's order.", "The gradients are those of the magnetic state, whose order, uneven filling of the orbitals or slight distortion can give a site a gradient or an asymmetry that the structure's symmetry forbids. Where it makes a site's atoms differ, the largest is given. An NQR line leaves out the hyperfine field of that order, which would split it.", "The remaining notes are on the crystal's structure and ground state.", "In our tests on five chlorides and bromides, the gap in r²SCAN with a U was up to 1.5 eV too narrow. We have tested no fluoride, whose gap may be several eV too narrow.", "r²SCAN+U can choose the wrong magnetic order, or give one to a crystal that really has none."], "caution": "The crystal's structure or ground state is in some doubt; see the notes after the results.", "structure": {"cell": {"a": 4.199, "b": 5.995, "c": 6.431}, "sites": [["Cs", "1a", 0, 0, 0], ["Rb", "1g", 0, 0.5, 0.5], ["Mn", "1d", 0.5, 0, 0.5], ["F", "1c", 0, 0, 0.5], ["F", "4v", 0.5, 0.221, 0.2957]], "relaxed_in": "r²SCAN+U (U = 1.7 eV on Mn)", "starting_structure": "a calculated one from the Open Quantum Materials Database"}, "values": {"sites": {"Cs": {"Vzz_1e21_V_per_m2": 10.4, "asymmetry": 0.37, "isotope": "133Cs", "quadrupole_coupling_size_MHz": 0.861, "highest_NQR_line_MHz": 0.182}, "Rb": {"Vzz_1e21_V_per_m2": 5.8, "asymmetry": 0.06, "isotope": "87Rb", "quadrupole_coupling_size_MHz": 18.7, "highest_NQR_line_MHz": 9.37}, "Mn": {"Vzz_1e21_V_per_m2": -6.24, "asymmetry": 0.04, "Vzz_axis": "along a", "isotope": "55Mn", "quadrupole_coupling_size_MHz": 49.8, "highest_NQR_line_MHz": 14.9}, "F1": {"Vzz_1e21_V_per_m2": 7.0, "asymmetry": 0.03}, "F2": {"Vzz_1e21_V_per_m2": 9.21, "asymmetry": 0.12}}}, "ground_state": {"method": "r²SCAN+U", "program": "dft", "energy_above_hull_meV_per_atom": 0, "magnetic_order": "antiferromagnetic"}, "notes_on_the_results": {"notes": ["By Löwdin's projections, Mn's d orbitals hold 4.89 electrons, and dxy + dx²−y² − (dxz + dyz)/2 − dz² is −0.53, with z along the axis of Vzz. These counts move charge from anions to cations, so they compare only between sites with like neighbours, and to about 0.03 electron. A positive imbalance makes Vzz more positive, but uneven p orbitals, which aren't counted, often outweigh it.", "The remaining notes are on the crystal's structure and ground state.", "The electrons with a U may settle in several states, and this is the lowest that a search found in this cell."]}, "run_times": {"this_property": ["r²SCAN+U single point with electric field gradients (16 atoms, 5×5×5 k-mesh, spin-polarised): 12 s on 16 vCPUs (Intel Xeon).", "r²SCAN+U single point (16 atoms, 5×5×5 k-mesh, spin-polarised): 15 s on 16 vCPUs (Intel Xeon).", "Together these used 7.2 vCPU-minutes."]}}